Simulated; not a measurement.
{"material": "amorphous Ta₀.₉Si₀.₁O₂.₄₅ on monolayer MoTe₂", "family": "amorphous insulators on monolayer channels", "design": {"channel": "MoTe2", "host": "Ta", "guest": "Si", "share": 0.1, "nitrogen": 0}, "what": "one periodic stack of amorphous Ta₀.₉Si₀.₁O₂.₄₅ and monolayer MoTe₂, with two interfaces", "formula": "Mo12Ta36H8O102Si4Te24", "method": "A stack is periodic, with one perfect trigonal prismatic sheet of 12 formula units between the two faces of a film of the insulator. The film was melted and quenched alone by the learned potential PET-MAD, with every mass set to 25 u, and four hydrogens on each face, which extra anions balance (two H₂O in an oxide). Restraints kept it within 21 Å, the anions apart, and each hydrogen on an anion near its face. That potential, with D3's dispersion, laid the sheet on the film and set the stack's height. Then r²SCAN+rVV10 relaxed its atoms for up to about eight steps at Γ, and r²SCAN at one other k-point lined up the sheet and the film's middle by the potentials at their atoms. The insulator's edges are medians over 6 cells of the glass alone, which PET-MAD quenched and r²SCAN relaxed. They are from PBE0 with 1/ε∞ of exact exchange, in one snapshot of PET-MAD's zero-point and 300 K vibrations. The sheet is cut from the 2H crystal, as r²SCAN+rVV10 relaxes that. Its edges are the free sheet's in HSE06, each moved as spin–orbit coupling moves r²SCAN's. The code is our DFT code, but for the crystal, the spin–orbit shifts and the glass's ε∞, which are VASP's.", "check_against_measurements": {"summary": "This method failed its check, against 20 barriers for holes by photoemission on MoS₂ and WS₂ of one or more layers. A change of insulator was 1.31 eV off (root mean square), where 0.5 was allowed and predicting no change gives 1.28. The values were 1.0 eV off, and the worst, one each of TiO₂ and ZnO, 2.5 eV. Three changes of channel on silica were 0.95 eV off, against 0.57. Six conduction edges by internal photoemission were from 0.4 eV too low to 1.4 eV too high. These figures are from before hydrogen was tethered to the anions in the melt. The channel's gap, which the barrier for electrons subtracts, is unchecked, as are the density, the permittivity and the bonds.", "properties": {}}, "caveats": ["The barriers rest on the dipoles of the film's faces, which the potential and the assumed amount of hydrogen set, and the standard errors leave that out. The potential feels no long-range field, and nothing keeps a film unpolarised. So a stack's barriers are for the film's middle, between faces whose own can differ by 2 eV. An insulator that is grown on a sheet may meet it quite differently, and its screening of the sheet's gap isn't included.", "A stack has a gap if r²SCAN gives it over 0.3 eV at its one k-point. The others are averaged in, and the mean is unsound if they are the majority.", "By our own rule, a cell is partly crystallised if its cations' strongest Bragg peak is over half a perfect crystal's. Glassy ones have 0.15 to 0.4 of it, and some lie between.", "The hybrid's gaps of these glasses can miss those of real films by about 2 eV either way. Silica's is 9.9 eV against a measured 8.9 (Afanas'ev and Stesmans, 2000).", "The quick quench leaves defects in some films, such as molecules of water, or silicon with under four anions."], "this_stack": {"electron_barrier_ev": 1.162, "hole_barrier_ev": 3.254, "r2scan_gap_at_one_k_point_ev": 1.525}, "mean_of_all_stacks": {"electron_barrier_ev": 0.47, "hole_barrier_ev": 3.946, "percent_with_a_gap": 93.75}, "partly_crystallised": false, "strongest_bragg_peak_of_the_cations": 0.228, "closest_pair_across_without_hydrogen": {"atoms": "Te–O", "angstrom": 3.15}, "hydrogens_on_no_anion": 0, "oxygens_with_two_or_more_hydrogens": 0, "silicons_with_under_four_anions": 0, "quench_ps": 14.4, "structure_from_learned_potential": {"lattice_angstrom": [[12.271, 0.0, 0.0], [-6.135, 10.627, 0.0], [0.0, 0.0, 27.518]], "sites_fractional": [["Mo", 0.1836, 0.6637, 0.0586], ["Te", 0.8501, 0.3301, 0.9926], ["Te", 0.85, 0.3292, 0.1229], ["Mo", 0.3522, 0.9961, 0.0596], ["Te", 0.0166, 0.6635, 0.9932], ["Te", 0.0161, 0.6631, 0.124], ["Mo", 0.182, 0.1626, 0.0581], ["Te", 0.8468, 0.8264, 0.9937], ["Te", 0.8487, 0.83, 0.1233], ["Mo", 0.3499, 0.4964, 0.0578], ["Te", 0.0169, 0.1624, 0.9919], ["Te", 0.0156, 0.1623, 0.1233], ["Mo", 0.5159, 0.8285, 0.058], ["Te", 0.183, 0.4966, 0.9929], ["Te", 0.1827, 0.4952, 0.1231], ["Mo", 0.517, 0.3289, 0.0581], ["Te", 0.187, 0.9963, 0.9949], ["Te", 0.1832, 0.9967, 0.1239], ["Mo", 0.6809, 0.6611, 0.0587], ["Te", 0.3496, 0.3289, 0.9928], ["Te", 0.3497, 0.3286, 0.1225], ["Mo", 0.8509, 0.9968, 0.0574], ["Te", 0.5162, 0.6624, 0.9924], ["Te", 0.515, 0.6622, 0.1238], ["Mo", 0.6834, 0.1632, 0.0576], ["Te", 0.3496, 0.8298, 0.9932], ["Te", 0.3509, 0.8287, 0.1243], ["Mo", 0.8496, 0.4967, 0.0583], ["Te", 0.5155, 0.1615, 0.9929], ["Te", 0.5187, 0.1637, 0.1241], ["Mo", 0.0162, 0.8294, 0.0589], ["Te", 0.6826, 0.496, 0.9929], ["Te", 0.6824, 0.4955, 0.1237], ["Mo", 0.0163, 0.3283, 0.0577], ["Te", 0.6827, 0.9956, 0.9924], ["Te", 0.6849, 0.9963, 0.122], ["O", 0.381, 0.7471, 0.644], ["O", 0.2237, 0.2693, 0.4414], ["O", 0.3991, 0.0484, 0.3452], ["O", 0.2629, 0.5173, 0.4706], ["Ta", 0.8817, 0.9561, 0.3725], ["O", 0.8928, 0.0492, 0.3168], ["O", 0.4431, 0.0975, 0.6084], ["O", 0.9949, 0.7314, 0.6189], ["Ta", 0.8668, 0.1108, 0.5288], ["O", 0.5381, 0.3271, 0.7081], ["O", 0.054, 0.32, 0.4289], ["O", 0.3329, 0.9537, 0.7431], ["O", 0.5285, 0.2987, 0.342], ["O", 0.9658, 0.0345, 0.6599], ["O", 0.0808, 0.142, 0.8373], ["O", 0.2205, 0.4968, 0.7293], ["Ta", 0.789, 0.9357, 0.6421], ["Ta", 0.4723, 0.9582, 0.3818], ["O", 0.1176, 0.5746, 0.8026], ["Ta", 0.3371, 0.8315, 0.6886], ["O", 0.5074, 0.942, 0.5709], ["O", 0.5926, 0.997, 0.3312], ["O", 0.0888, 0.1885, 0.2573], ["O", 0.131, 0.985, 0.5986], ["O", 0.0916, 0.6547, 0.5489], ["Ta", 0.8978, 0.653, 0.3688], ["O", 0.5754, 0.5128, 0.5131], ["O", 0.8321, 0.9587, 0.8515], ["O", 0.5411, 0.1677, 0.271], ["O", 0.623, 0.8201, 0.6211], ["O", 0.3915, 0.7668, 0.7454], ["O", 0.71, 0.5811, 0.8685], ["Ta", 0.1303, 0.0702, 0.6542], ["O", 0.841, 0.1189, 0.7666], ["O", 0.1095, 0.4315, 0.5395], ["Si", 0.4413, 0.1686, 0.3115], ["O", 0.9084, 0.7829, 0.838], ["O", 0.6387, 0.5535, 0.6075], ["Ta", 0.7959, 0.3855, 0.674], ["O", 0.0368, 0.1915, 0.5114], ["O", 0.3271, 0.1874, 0.2891], ["O", 0.4348, 0.3273, 0.6074], ["O", 0.9192, 0.4405, 0.624], ["Ta", 0.2348, 0.4936, 0.7957], ["Ta", 0.5348, 0.4519, 0.3503], ["O", 0.8135, 0.7853, 0.6443], ["Si", 0.4436, 0.0267, 0.5587], ["O", 0.1598, 0.7133, 0.7131], ["Ta", 0.6766, 0.0625, 0.7116], ["O", 0.248, 0.8612, 0.637], ["Ta", 0.9738, 0.2254, 0.2975], ["O", 0.1319, 0.557, 0.3832], ["Ta", 0.0152, 0.1791, 0.7811], ["Ta", 0.0153, 0.9612, 0.837], ["O", 0.1104, 0.9717, 0.7125], ["O", 0.3218, 0.702, 0.5445], ["O", 0.9378, 0.9839, 0.7759], ["O", 0.6664, 0.6979, 0.4507], ["O", 0.3186, 0.3693, 0.5364], ["O", 0.7201, 0.2341, 0.7136], ["Ta", 0.4566, 0.81, 0.8075], ["O", 0.5828, 0.9794, 0.2271], ["O", 0.3512, 0.4347, 0.7952], ["O", 0.8516, 0.6304, 0.4485], ["O", 0.8766, 0.6469, 0.3011], ["Si", 0.1851, 0.7036, 0.3963], ["O", 0.1633, 0.9741, 0.8094], ["Si", 0.1039, 0.2289, 0.4067], ["O", 0.0743, 0.7356, 0.3827], ["O", 0.081, 0.3441, 0.8094], ["O", 0.0343, 0.8111, 0.5193], ["O", 0.3636, 0.214, 0.7775], ["O", 0.6626, 0.3772, 0.467], ["O", 0.3162, 0.135, 0.6824], ["O", 0.7199, 0.8861, 0.3895], ["O", 0.025, 0.3089, 0.6683], ["O", 0.2974, 0.9336, 0.543], ["O", 0.7059, 0.5633, 0.377], ["O", 0.5005, 0.4517, 0.4182], ["O", 0.899, 0.6192, 0.7746], ["Ta", 0.746, 0.9167, 0.784], ["O", 0.8048, 0.286, 0.4293], ["O", 0.6016, 0.8039, 0.8265], ["O", 0.7542, 0.1707, 0.5107], ["O", 0.6575, 0.3077, 0.6315], ["O", 0.8235, 0.1899, 0.2612], ["Ta", 0.479, 0.2382, 0.6471], ["Ta", 0.7713, 0.643, 0.8038], ["O", 0.9174, 0.2315, 0.5816], ["O", 0.2183, 0.7249, 0.4543], ["Ta", 0.6397, 0.8355, 0.4596], ["O", 0.5224, 0.134, 0.5181], ["O", 0.3784, 0.4168, 0.6999], ["O", 0.1286, 0.237, 0.3481], ["O", 0.6115, 0.9692, 0.7757], ["Ta", 0.8156, 0.6447, 0.6234], ["O", 0.7964, 0.5402, 0.6784], ["O", 0.1312, 0.2247, 0.7314], ["Ta", 0.1931, 0.351, 0.4964], ["O", 0.1382, 0.3946, 0.2847], ["Ta", 0.1928, 0.6058, 0.5045], ["O", 0.3472, 0.644, 0.8317], ["O", 0.5635, 0.7876, 0.5194], ["O", 0.3366, 0.3948, 0.2343], ["Ta", 0.2586, 0.0471, 0.7501], ["Ta", 0.0317, 0.3834, 0.6075], ["O", 0.5211, 0.8715, 0.4268], ["O", 0.2126, 0.4718, 0.6259], ["O", 0.7264, 0.9171, 0.7127], ["O", 0.6114, 0.4978, 0.7808], ["O", 0.0381, 0.9603, 0.9063], ["O", 0.7389, 0.7557, 0.7713], ["O", 0.6068, 0.5493, 0.2908], ["O", 0.3161, 0.8083, 0.3704], ["O", 0.5496, 0.1033, 0.4228], ["Ta", 0.4791, 0.7756, 0.5837], ["O", 0.4439, 0.5982, 0.5856], ["Ta", 0.6559, 0.2189, 0.4708], ["Ta", 0.9506, 0.6415, 0.5065], ["O", 0.9969, 0.0807, 0.4145], ["O", 0.9979, 0.519, 0.4705], ["Ta", 0.4525, 0.382, 0.7536], ["O", 0.5122, 0.9811, 0.6881], ["O", 0.372, 0.4155, 0.3325], ["O", 0.8893, 0.4948, 0.3742], ["O", 0.9442, 0.3072, 0.3472], ["O", 0.8293, 0.587, 0.5539], ["O", 0.9132, 0.8252, 0.3694], ["O", 0.756, 0.0753, 0.6519], ["Ta", 0.1453, 0.8389, 0.581], ["Ta", 0.2073, 0.3731, 0.6787], ["O", 0.41, 0.9049, 0.848], ["O", 0.9391, 0.4461, 0.722], ["Ta", 0.4867, 0.4811, 0.571], ["Ta", 0.9647, 0.4137, 0.4081], ["O", 0.7864, 0.9789, 0.4789], ["Ta", 0.0342, 0.597, 0.7529], ["Ta", 0.644, 0.0914, 0.2726], ["O", 0.8339, 0.9866, 0.575], ["Ta", 0.656, 0.5341, 0.4525], ["O", 0.1954, 0.2397, 0.6367], ["Ta", 0.2468, 0.2887, 0.2879], ["H", 0.7949, 0.6218, 0.2869], ["H", 0.5498, 0.5377, 0.2645], ["H", 0.3024, 0.4416, 0.2188], ["H", 0.154, 0.4575, 0.3093], ["H", 0.627, 0.5089, 0.8707], ["H", 0.7781, 0.917, 0.8788], ["H", 0.3484, 0.9293, 0.8411], ["H", 0.9988, 0.8754, 0.9186]]}, "structure_after_r2scan": {"lattice_angstrom": [[12.271, 0.0, 0.0], [-6.135, 10.627, 0.0], [0.0, 0.0, 27.518]], "sites_fractional": [["Mo", 0.2271, 0.6309, 0.0623], ["Te", 0.894, 0.2965, 0.9973], ["Te", 0.8935, 0.2961, 0.1279], ["Mo", 0.3953, 0.9635, 0.0628], ["Te", 0.061, 0.63, 0.9967], ["Te", 0.061, 0.6297, 0.1283], ["Mo", 0.2264, 0.1291, 0.0621], ["Te", 0.8925, 0.7938, 0.9991], ["Te", 0.8936, 0.796, 0.1275], ["Mo", 0.395, 0.4632, 0.0623], ["Te", 0.0611, 0.1322, 0.997], ["Te", 0.0612, 0.1296, 0.1282], ["Mo", 0.5614, 0.7954, 0.0627], ["Te", 0.2271, 0.4631, 0.9973], ["Te", 0.2273, 0.4639, 0.1265], ["Mo", 0.5619, 0.2961, 0.0618], ["Te", 0.2285, 0.9625, 0.9973], ["Te", 0.2279, 0.9635, 0.128], ["Mo", 0.7245, 0.6267, 0.0628], ["Te", 0.394, 0.2959, 0.9968], ["Te", 0.3949, 0.2951, 0.1271], ["Mo", 0.8952, 0.9649, 0.0623], ["Te", 0.5603, 0.629, 0.9968], ["Te", 0.5598, 0.6284, 0.1285], ["Mo", 0.727, 0.1287, 0.0624], ["Te", 0.3951, 0.7968, 0.9972], ["Te", 0.3946, 0.7963, 0.128], ["Mo", 0.8947, 0.4642, 0.0625], ["Te", 0.561, 0.1288, 0.9968], ["Te", 0.5619, 0.1311, 0.1276], ["Mo", 0.0622, 0.7956, 0.0628], ["Te", 0.7278, 0.4629, 0.9967], ["Te", 0.7269, 0.4617, 0.1281], ["Mo", 0.0601, 0.2957, 0.0628], ["Te", 0.7276, 0.9623, 0.9969], ["Te", 0.7285, 0.9629, 0.128], ["O", 0.3707, 0.7489, 0.6445], ["O", 0.2068, 0.2744, 0.4426], ["O", 0.3873, 0.0624, 0.3473], ["O", 0.2471, 0.5244, 0.4713], ["Ta", 0.8669, 0.9646, 0.3722], ["O", 0.8762, 0.0582, 0.317], ["O", 0.4317, 0.0959, 0.608], ["O", 0.9826, 0.7392, 0.6188], ["Ta", 0.8505, 0.123, 0.53], ["O", 0.5564, 0.3456, 0.7013], ["O", 0.0402, 0.3278, 0.4296], ["O", 0.3216, 0.9596, 0.7391], ["O", 0.5176, 0.3128, 0.3359], ["O", 0.9566, 0.0436, 0.6572], ["O", 0.0804, 0.1531, 0.8301], ["O", 0.2231, 0.5078, 0.7255], ["Ta", 0.7771, 0.9425, 0.6417], ["Ta", 0.4598, 0.9704, 0.3811], ["O", 0.1106, 0.5732, 0.7994], ["Ta", 0.3259, 0.8315, 0.6892], ["O", 0.4946, 0.9441, 0.568], ["O", 0.574, 0.0022, 0.3297], ["O", 0.07, 0.1951, 0.2572], ["O", 0.1263, 0.9955, 0.6004], ["O", 0.0763, 0.6622, 0.5498], ["Ta", 0.8855, 0.6622, 0.3689], ["O", 0.5599, 0.5254, 0.5107], ["O", 0.833, 0.9781, 0.8493], ["O", 0.5162, 0.1632, 0.2684], ["O", 0.6118, 0.8298, 0.6195], ["O", 0.3807, 0.7728, 0.7473], ["O", 0.7012, 0.5928, 0.8657], ["Ta", 0.1234, 0.0866, 0.6538], ["O", 0.8343, 0.1249, 0.7621], ["O", 0.09, 0.4378, 0.5399], ["Si", 0.4257, 0.1758, 0.3097], ["O", 0.9017, 0.7979, 0.8348], ["O", 0.6265, 0.5564, 0.6058], ["Ta", 0.7594, 0.3868, 0.6787], ["O", 0.0189, 0.1991, 0.5123], ["O", 0.3063, 0.1882, 0.2895], ["O", 0.4295, 0.3258, 0.5998], ["O", 0.8947, 0.4436, 0.6294], ["Ta", 0.2311, 0.4995, 0.7918], ["Ta", 0.5211, 0.4638, 0.3475], ["O", 0.8009, 0.7931, 0.642], ["Si", 0.4303, 0.0289, 0.5567], ["O", 0.1477, 0.7103, 0.711], ["Ta", 0.666, 0.0672, 0.7119], ["O", 0.2373, 0.8617, 0.636], ["Ta", 0.9571, 0.2329, 0.2968], ["O", 0.1204, 0.5682, 0.3844], ["Ta", 0.01, 0.1827, 0.7734], ["Ta", 0.0159, 0.9745, 0.8369], ["O", 0.1078, 0.9854, 0.7106], ["O", 0.3043, 0.7044, 0.5467], ["O", 0.9328, 0.9908, 0.7731], ["O", 0.6589, 0.7115, 0.4491], ["O", 0.3034, 0.3773, 0.5365], ["O", 0.6959, 0.2337, 0.7168], ["Ta", 0.4535, 0.8127, 0.8088], ["O", 0.5766, 0.9813, 0.2251], ["O", 0.3502, 0.4409, 0.7883], ["O", 0.8392, 0.6412, 0.4473], ["O", 0.8683, 0.6555, 0.3011], ["Si", 0.1728, 0.7145, 0.398], ["O", 0.1627, 0.9871, 0.8078], ["Si", 0.0881, 0.2352, 0.4069], ["O", 0.0613, 0.7462, 0.3849], ["O", 0.0787, 0.3472, 0.8022], ["O", 0.023, 0.8206, 0.5194], ["O", 0.3722, 0.2277, 0.7728], ["O", 0.6484, 0.3891, 0.4669], ["O", 0.3148, 0.1546, 0.6809], ["O", 0.7062, 0.8983, 0.3903], ["O", 0.0192, 0.3205, 0.6692], ["O", 0.2838, 0.9381, 0.5416], ["O", 0.6944, 0.5671, 0.3762], ["O", 0.4887, 0.4666, 0.4154], ["O", 0.8965, 0.6269, 0.7766], ["Ta", 0.7429, 0.9222, 0.7826], ["O", 0.7934, 0.2985, 0.43], ["O", 0.6015, 0.8092, 0.8261], ["O", 0.7435, 0.1907, 0.5128], ["O", 0.6506, 0.3048, 0.6261], ["O", 0.8073, 0.2007, 0.2625], ["Ta", 0.4726, 0.2422, 0.6426], ["Ta", 0.7674, 0.6538, 0.8023], ["O", 0.9009, 0.2416, 0.5839], ["O", 0.2053, 0.7336, 0.4561], ["Ta", 0.6229, 0.8444, 0.4593], ["O", 0.5067, 0.139, 0.5169], ["O", 0.377, 0.4237, 0.6933], ["O", 0.1129, 0.2422, 0.3485], ["O", 0.6048, 0.9709, 0.7754], ["Ta", 0.8034, 0.6516, 0.6226], ["O", 0.7826, 0.5545, 0.6791], ["O", 0.1286, 0.2247, 0.7235], ["Ta", 0.1764, 0.3578, 0.4971], ["O", 0.1234, 0.4007, 0.2844], ["Ta", 0.1756, 0.6104, 0.5055], ["O", 0.344, 0.6444, 0.8306], ["O", 0.5454, 0.7845, 0.5185], ["O", 0.3189, 0.3908, 0.2323], ["Ta", 0.2549, 0.0588, 0.7483], ["Ta", 0.01, 0.3939, 0.61], ["O", 0.5046, 0.88, 0.4275], ["O", 0.1967, 0.485, 0.6242], ["O", 0.7164, 0.9207, 0.7111], ["O", 0.6094, 0.509, 0.7756], ["O", 0.0452, 0.9737, 0.9044], ["O", 0.7346, 0.7635, 0.7672], ["O", 0.5964, 0.5775, 0.2927], ["O", 0.3023, 0.8196, 0.3714], ["O", 0.5444, 0.1159, 0.4218], ["Ta", 0.4649, 0.7777, 0.5829], ["O", 0.4314, 0.601, 0.5877], ["Ta", 0.6434, 0.2317, 0.4712], ["Ta", 0.9393, 0.6523, 0.5057], ["O", 0.9787, 0.0877, 0.4156], ["O", 0.9857, 0.5289, 0.4705], ["Ta", 0.4526, 0.3935, 0.748], ["O", 0.502, 0.98, 0.688], ["O", 0.357, 0.4211, 0.33], ["O", 0.8788, 0.5048, 0.3732], ["O", 0.9336, 0.318, 0.3478], ["O", 0.8172, 0.596, 0.5528], ["O", 0.8957, 0.8318, 0.3681], ["O", 0.7478, 0.085, 0.6526], ["Ta", 0.1347, 0.8465, 0.582], ["Ta", 0.2037, 0.3856, 0.6732], ["O", 0.4103, 0.9065, 0.8505], ["O", 0.9135, 0.4439, 0.7222], ["Ta", 0.4752, 0.4865, 0.569], ["Ta", 0.9526, 0.4223, 0.407], ["O", 0.7625, 0.992, 0.4801], ["Ta", 0.0215, 0.5947, 0.7512], ["Ta", 0.6264, 0.0941, 0.2699], ["O", 0.8197, 0.9966, 0.5745], ["Ta", 0.644, 0.5469, 0.4501], ["O", 0.1893, 0.2536, 0.6306], ["Ta", 0.2302, 0.2934, 0.2865], ["H", 0.7927, 0.6435, 0.2851], ["H", 0.5451, 0.5686, 0.2646], ["H", 0.2849, 0.4238, 0.2082], ["H", 0.1416, 0.4664, 0.308], ["H", 0.6151, 0.5267, 0.8692], ["H", 0.7814, 0.947, 0.878], ["H", 0.3392, 0.9193, 0.8512], ["H", 0.9952, 0.899, 0.9237]]}, "definitions": "The barrier for holes is the channel's valence edge less the insulator's, and that for electrons is the insulator's conduction edge less the channel's. By our own rule, the glass's valence edge passes over one filled level for every 20 anions, which in oxides usually puts it 0.2 to 0.7 eV under the highest, and with nitrogen can put it further. Its conduction edge passes over up to as many empty levels that are spread over fewer than ten atoms.", "run_times": ["r²SCAN and HSE06 on the channel in our DFT code, 2 runs (3 to 12 atoms): 17 to 235 s each on 16 vCPUs (AMD EPYC, Intel Xeon).", "melt, quench and vibrations of the glass with PET-MAD, 6 runs (100 atoms): 1,555 to 1,980 s each on 4 vCPUs (AMD EPYC).", "r²SCAN relaxation of the glass in our DFT code, 6 runs (100 atoms): 198 to 371 s each on 16 vCPUs (AMD EPYC, Intel Xeon).", "levels of the glass in our DFT code, once with HSE06 and twice with dielectric-dependent PBE0, 6 runs (100 atoms): 230 to 503 s each on 16 vCPUs (AMD EPYC, Intel Xeon).", "melt and quench of the film with PET-MAD, 16 runs (150 atoms): 1,159 to 2,894 s each on 4 vCPUs (AMD EPYC, Intel Xeon).", "relaxation of the sheet on the film with PET-MAD and D3, 16 runs (186 atoms): 396 to 979 s each on 4 vCPUs (AMD EPYC, Intel Xeon).", "r²SCAN+rVV10 relaxation of the stack in our DFT code, 16 runs (186 atoms): 117 to 529 s each on 16 vCPUs (AMD EPYC, Intel Xeon)."]}